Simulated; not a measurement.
{"formula": "CeS2", "space_group": "P2_1/c", "property": "band gap", "method": {"name": "HSE06, without phonons or spin–orbit coupling", "program": "dft", "known_error": "We have no test on such magnets, and in our tests on 44 magnetic insulators of 3d metals HSE06 missed the measured gap by 0.7 eV on average."}, "notes": ["The least direct gap is taken within one spin.", "Coordinates of k are in the reciprocal axes of the conventional cell.", "The remaining notes are on the crystal's structure and ground state.", "r²SCAN leaves the 4f electron of trivalent Ce at the Fermi level, which can make an insulator a metal. A partly filled 4f shell has several states in r²SCAN, and a calculation can end in one that is up to 0.1 eV per atom above the lowest.", "r²SCAN can give a metal moments that are too large, or that the real one lacks, and can choose the wrong order."], "caution": "The crystal's structure or ground state is in some doubt; see the notes after the results.", "values": {"band_gap_eV": 1.07, "gap_type": "indirect", "valence_top_at": "zone-boundary point k = (0.5, 0.5, −0.5)", "conduction_bottom_at": "Γ", "least_direct_gap_eV": 1.68, "least_direct_gap_at": "Γ"}, "structure": {"cell": {"a": 8.152, "b": 4.083, "c": 8.122, "beta": 90.15}, "sites": [["Ce", "4e", 0.2229, 0.2121, 0.3718], ["S", "4e", 0.1345, 0.7395, 0.1258], ["S", "4e", 0.4971, 0.6525, 0.3937]], "relaxed_in": "r²SCAN", "starting_structure": "a calculated one from the Materials Project"}, "ground_state": {"method": "r²SCAN", "program": "dft", "energy_above_hull_meV_per_atom": 8, "band_gap_eV": 0.0, "magnetic_order": "ferromagnetic", "kind_of_order_is_decided_in_this_method": false}, "notes_on_the_results": {"notes": ["Both edges belong to the majority spin.", "The structure was relaxed as a metal's, since r²SCAN leaves it no gap.", "The remaining notes are on the crystal's structure and ground state.", "The magnetic order is undecided, since the lowest states are too close to rank with confidence.", "The ground state's bands, in r²SCAN, touch or overlap only slightly, and that functional can close a real gap."]}, "run_times": {"this_property": ["HSE06 single point with band energies (12 atoms, 72 k-points, bands at 4 k-points, spin-polarised): 26 min on 16 vCPUs (AMD EPYC)."]}}